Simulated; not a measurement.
{"series": "Guests put into the same voids of amorphous Ta₄N₅, in which only the guest changes", "guest": "Ti", "host": "amorphous Ta₄N₅", "what": "One extra Ti atom, put in turn into each cell's roomiest void and the roomiest that lies 4.5 Å or more from that, and the lowest way that was found out of the place in which it comes to rest. That can be the site of a host atom, which it has pushed away. These are single hops, often uphill or with neighbours moving too, and not a path across the film.", "method": "Plane-wave PAW DFT in our DFT code, in neutral cells at the host's own lattice, with a Gaussian smearing of 0.1 eV and no vibrational terms. r²SCAN relaxed the atoms to about 0.025 eV/Å, and ran climbing-image elastic bands to 0.06, at the one k-point (¼, ¼, ¼) and without the program's default test that a top has only one unstable direction. Its energies are single points with a search for lower electronic states, on a shifted 2×2×2 mesh, with a smooth cutoff centred on 510 eV, and are extrapolated to no smearing. PBEsol and RPBE have the same structures, scaled to the host's volume in that functional, with no relaxation or search of their own, so a very low barrier can come out negative. They start from r²SCAN's state, or for a foreign guest from V to Ni afresh, with a moment on it.", "search": "The learned potential PET-MAD-S 1.6 let the guest fall, up to six times, to any lower state that it found within 2 Å or behind a barrier under 0.3 eV. It then pulled it in up to 16 directions until it rested in a well 2 Å or more away, and relaxed up to six of those paths. r²SCAN ran up to four of the lowest. From r²SCAN's start, another learned potential then made bands to up to 32 points around the guest, and r²SCAN ran up to three of the lowest. Where r²SCAN met a lower start, both searches proposed again from there, for up to six rounds in all. r²SCAN's lowest band from the last start that moves the guest 1.8 Å or more is given, with any that ends in a well preferred.", "definitions": "The solution energy is the cell's with the guest, less the host's and that of an atom of the guest's element. Where the host relaxed to a lower state once the guest was taken out, that state is the reference (host_settled_by_eV). The barrier is the path's top over its start, and the top over the element is the sum of those two. Any settling of the glass along the path counts in its top and end. Where the guest's resting place includes the chief moves of a still lower state, which the same cell reached once a guest was taken out in another run, that one is the reference (host_settled_in_another_run_by_eV). An element's reference is its crystal, relaxed in each functional: hexagonal close-packed Ti. A rate is (kT/h) exp(−barrier/kT), with that prefactor assumed, for a guest that is already at the start. It ignores the hop back, and so is no rate of diffusion. Neighbours lie within 0.45 Å of the sum of the two covalent radii. Charges and volumes are Bader's, and are null where the program warned of unstable basins at or beside the guest, and for Be, whose charges proved erratic. Moments are Hirshfeld's, and in a host that is otherwise no magnet a small one on the cell alone may be an artefact. atoms_near lists those within 3.6 Å of the guest, by their x, y and z from it in Å. band is at the one k-point, and gives each image's distance of the guest from its start in Å, and its energy in eV. Of the other bands, an unfinished one was usually stopped as too high, so its top is no saddle, and one to no well ends under 0.05 eV below its top. band's_warnings are the program's own codes. estimated_change_at_a_relaxed_volume_eV comes from the pressures and the bulk modulus, and isn't included in any value.", "lab_check": "This missed its check. It rests on three loose measurements of Cu's activation energy, with a mark of 25% on average. The last probably includes the energy of solution, and our mean top over the element is 58% under it. We found no value that we could use for amorphous Ta–N, Ta–Si–N, Ti–Si–N, W–N or a carbide. In 32 scored cases in metallic glasses the same barrier was on average 53% off, and too low in all. So these single hops' barriers and rates shouldn't be taken for those of long-range diffusion. No solution energy was checked.", "known_errors": "Sites differ, so in nitrides and carbides a case's mean solution energy has a standard error of about 0.24 eV (34% of its typical size), and its mean barrier one of 0.23 eV (18%). In other hosts those are 0.16 eV (26%) and 0.18 eV (16%). A missed path leaves a barrier too high, and a missed site leaves a solution energy too high and usually its barrier too low. A settling of the glass that no run exposed counts as binding, and leaves a solution energy too low. The later rounds of the search lowered the first round's top by over 0.1 eV in 161 of 791 voids. In 5% of hops the motion across the top is chiefly the host's, so the barrier of the guest's own step may differ. In 15 cases, a search twice as hard from another seed moved 90 solution energies by a mean of 0.24 eV (31% of their mean size): 22 down and 14 up by over 0.1 eV, and at worst by 2.0. It moved 88 barriers by a mean of 0.29 eV (22% of their mean size): 22 down and 24 up by over 0.1 eV, and at worst by 2.5. It moved those 15 cases' mean barriers by a mean of 0.16 eV (12% of their mean size). Going from the one k-point to the mesh moved 1309 barriers of voids and vacancies by a mean of 0.05 eV (5% of their mean size), and a 3×3×3 mesh then moved 16 voids' barriers by a mean of 0.02 eV (1% of their mean size). VASP's r²SCAN, on the same structures, differed from 23 barriers by a mean of 0.005 eV (0.5% of their mean size). The test of a top's order left 13 voids' barriers unchanged, 12 of them in metallic glasses. Three more, in trial cells of nitrides, gave no comparison, as the repeat found a lower start. No larger cell was tried.", "the_host": {"cells": "3 periodic cells with no surface, chosen from four or five for a low energy and no strong Bragg peak, though so small a cell can be partly ordered or demixed. Learned potentials quenched them from the melt (NEP89, under 1 GPa, at about 600 K/ps), with springs to keep hot anions from pairing. The learned PET-MAD-S 1.6 annealed each briefly and kept whichever of 330 or more local disturbances, swaps of unlike atoms among them, lowered it, and r²SCAN relaxed it to about zero stress. Such a glass can still settle further, and a deposited film can be more porous, less pure or crystalline.", "atoms_in_a_cell": {"N": 65, "Ta": 52}, "in_r²SCAN_without_spin": {"density_g_cm3": 12.26, "one_cell's_rough_bulk_modulus_GPa": 240, "states_at_the_Fermi_level_per_eV_and_atom": 0.22, "mean_Bader_charges_e": {"N": -1.66, "Ta": 2.08}}}, "over_the_voids": {"solution_energy_eV": {"count": 6, "mean": {"PBEsol": -1.83, "RPBE": -1.16}, "r²SCAN's_range": [-1.98, -0.55], "r²SCAN's_standard_error": 0.2, "methods'_agreement_beyond_0.05_eV": {"on_each_member's_sign": {"agree": 6, "disagree": 0}, "on_each_pair's_order": {"agree": 11, "disagree": 3, "too_close_to_tell": 1}}}, "barrier_eV": {"count": 6, "mean": {"r²SCAN": 1.66, "RPBE": 1.51}, "r²SCAN's_range": [2.29], "r²SCAN's_standard_error": 0.22, "methods'_agreement_beyond_0.05_eV": {"on_each_member's_sign": {"agree": 6, "disagree": 0}, "on_each_pair's_order": {"agree": 12, "disagree": 2, "too_close_to_tell": 1}}}, "top_over_the_element_eV": {"count": 6, "mean": {"r²SCAN": 0.18, "PBEsol": -0.35, "RPBE": 0.35}, "r²SCAN's_range": [0.78], "r²SCAN's_standard_error": 0.23, "methods'_agreement_beyond_0.05_eV": {"on_each_member's_sign": {"agree": 3, "disagree": 3}, "on_each_pair's_order": {"agree": 14, "disagree": 0, "too_close_to_tell": 1}}}}, "voids": [{"cell": 1, "solution_energy_eV": {"PBEsol": -1.95, "RPBE": -1.13}, "barrier_eV": {"PBEsol": 0.74}, "top_over_the_element_eV": {"PBEsol": -1.21, "RPBE": -0.35}, "end_over_start_eV": {"PBEsol": 0.69}, "log10_of_the_hop's_rate_per_s": {"100 °C": {"r²SCAN": 2.5, "PBEsol": 2.9, "RPBE": 2.5, "spread": 0.4}, "400 °C": {"r²SCAN": 7.4, "PBEsol": 7.6, "RPBE": 7.4, "spread": 0.2}}, "in_r²SCAN": {"start's_distance_from_the_void_Å": 0.2, "at_the_start": {"neighbours": {"N": {"count": 7, "shortest_Å": 2.03, "mean_Å": 2.25}, "Ta": {"count": 10, "shortest_Å": 2.84, "mean_Å": 3.09}}, "charge_e": 1.71, "volume_Å³": 8.5, "moment_μB": 0.0}, "host_atoms_displaced_over_1_Å_at_the_start": {}, "rise_in_the_cell's_pressure_on_insertion_GPa": 0.28, "estimated_change_at_a_relaxed_volume_eV": {"solution_energy": 0.0, "barrier": 0.0}, "at_the_top": {"neighbours": {"N": {"count": 5, "shortest_Å": 1.83, "mean_Å": 2.1}, "Ta": {"count": 9, "shortest_Å": 2.89, "mean_Å": 3.1}}, "charge_e": 1.78, "volume_Å³": 8.4, "moment_μB": 0.0}, "moving_most_across_the_top": "Ta, 3.3 Å from the guest", "at_the_end": {"neighbours": {"N": {"count": 5, "shortest_Å": 2.01, "mean_Å": 2.2}, "Ta": {"count": 8, "shortest_Å": 2.56, "mean_Å": 3.06}}, "charge_e": 1.52, "volume_Å³": 9.5, "moment_μB": 0.0}, "jump_Å": 2.42, "neighbours_left_behind": 8, "other_atoms_that_moved_over_1_Å": ["Ta 1.7", "N 1.0"], "band": [[0.0, 0.0], [0.1, 0.27], [0.3, 0.37], [0.5, 0.49], [0.6, 0.78], [0.8, 0.69], [1.2, 0.52], [1.6, 0.67], [2.1, 0.65], [2.4, 0.56]], "band's_warnings": ["neb_end_point"], "other_bands'_tops_eV": ["1.40", "1.40 (unfinished)", "2.52 (unfinished)", "4.82 (unfinished)"], "moved_with_spin": false, "rise_in_the_cell's_pressure_from_start_to_top_GPa": 0.15}}, {"cell": 1, "doubts": ["Some of these results are doubtful; see the notes after them."], "solution_energy_eV": {"r²SCAN": -1.98, "PBEsol": -2.02, "RPBE": -1.58}, "barrier_eV": {"r²SCAN": 1.72, "PBEsol": 1.26, "RPBE": 1.67}, "top_over_the_element_eV": {"r²SCAN": -0.26, "PBEsol": -0.76, "RPBE": 0.09}, "end_over_start_eV": {"r²SCAN": 1.73, "PBEsol": 1.18, "RPBE": 1.61}, "log10_of_the_hop's_rate_per_s": {"100 °C": {"r²SCAN": -10.3, "PBEsol": -4.1, "RPBE": -9.6, "spread": 6.2}, "400 °C": {"r²SCAN": 0.3, "PBEsol": 3.7, "RPBE": 0.7, "spread": 3.4}}, "host_settled_by_eV": {"r²SCAN": 0.05}, "in_r²SCAN": {"start's_distance_from_the_void_Å": 1.4, "at_the_start": {"neighbours": {"N": {"count": 5, "shortest_Å": 1.92, "mean_Å": 2.06}, "Ta": {"count": 8, "shortest_Å": 2.73, "mean_Å": 3.06}}, "charge_e": 1.7, "volume_Å³": 8.8, "moment_μB": 0.0}, "host_atoms_displaced_over_1_Å_at_the_start": {}, "rise_in_the_cell's_pressure_on_insertion_GPa": 2.05, "estimated_change_at_a_relaxed_volume_eV": {"solution_energy": -0.1, "barrier": 0.11}, "at_the_top": {"neighbours": {"N": {"count": 5, "shortest_Å": 1.86, "mean_Å": 2.26}, "Ta": {"count": 8, "shortest_Å": 3.07, "mean_Å": 3.24}}, "charge_e": 1.71, "volume_Å³": 10.6, "moment_μB": 0.4, "cell's_moment_μB": 0.5, "moment's_size_in_each_method_μB": {"r²SCAN": 0.4, "PBEsol": 0.0, "RPBE": 0.0}}, "moving_most_across_the_top": "the guest", "at_the_end": {"neighbours": {"N": {"count": 4, "shortest_Å": 1.87, "mean_Å": 2.05}, "Ta": {"count": 8, "shortest_Å": 2.96, "mean_Å": 3.32}}, "charge_e": 1.83, "volume_Å³": 10.1, "moment_μB": 0.3, "cell's_moment_μB": 0.4, "moment's_size_in_each_method_μB": {"r²SCAN": 0.3, "PBEsol": 0.0, "RPBE": 0.0}}, "jump_Å": 2.07, "neighbours_left_behind": 6, "other_atoms_that_moved_over_1_Å": ["Ta 1.8"], "band": [[0.0, 0.0], [0.7, 0.42], [1.3, 0.69], [1.4, 1.4], [1.5, 1.41], [1.9, 1.67], [2.1, 1.55]], "other_bands'_tops_eV": ["2.82 (unfinished)", "3.25 (unfinished)"], "proposed_paths_that_gave_no_band": 2, "moved_with_spin": false, "rise_in_the_cell's_pressure_from_start_to_top_GPa": -2.3}, "notes_on_the_results": {"doubts": ["The end lies under 0.05 eV below the top, on the band or in the single points, so the guest may fall straight back."]}}, {"cell": 2, "solution_energy_eV": {"r²SCAN": -1.46, "PBEsol": -1.82, "RPBE": -1.2}, "barrier_eV": {"r²SCAN": 1.97, "PBEsol": 1.6, "RPBE": 1.52}, "top_over_the_element_eV": {"r²SCAN": 0.51, "PBEsol": -0.23, "RPBE": 0.33}, "end_over_start_eV": {"r²SCAN": 1.76, "PBEsol": 1.38, "RPBE": 1.31}, "log10_of_the_hop's_rate_per_s": {"100 °C": {"r²SCAN": -13.8, "PBEsol": -8.7, "RPBE": -7.7, "spread": 6.1}, "400 °C": {"r²SCAN": -1.6, "PBEsol": 1.2, "RPBE": 1.7, "spread": 3.3}}, "host_settled_in_another_run_by_eV": {"r²SCAN": 0.79}, "in_r²SCAN": {"start's_distance_from_the_void_Å": 0.7, "at_the_start": {"neighbours": {"N": {"count": 4, "shortest_Å": 1.93, "mean_Å": 2.01}, "Ta": {"count": 9, "shortest_Å": 2.86, "mean_Å": 3.12}}, "charge_e": 1.73, "volume_Å³": 8.7, "moment_μB": 0.0, "atoms_near": "N 0.25 -1.28 1.42; N 1.07 1.41 0.95; N 0.06 -1.03 -1.74; N -1.85 0.86 -0.33; Ta -0.07 -2.83 -0.38; Ta 0.52 0.57 2.78; N -1.96 -2.11 0.31; Ta 2.37 -1.12 -1.33; Ta -0.62 2.82 0.59; Ta -1.70 0.34 -2.40; N 0.32 2.77 -1.28; Ta 2.27 1.90 -0.86; N 2.02 0.69 -2.47; Ta -1.57 -1.82 2.37; N -1.37 0.03 3.18; Ta -3.43 -0.52 0.38; Ta 2.20 -2.12 1.83"}, "host_atoms_displaced_over_1_Å_at_the_start": {"N": 1, "Ta": 1}, "rise_in_the_cell's_pressure_on_insertion_GPa": 0.94, "estimated_change_at_a_relaxed_volume_eV": {"solution_energy": 0.0, "barrier": -0.03}, "at_the_top": {"neighbours": {"N": {"count": 4, "shortest_Å": 1.87, "mean_Å": 1.98}, "Ta": {"count": 8, "shortest_Å": 2.61, "mean_Å": 3.1}}, "charge_e": 1.72, "volume_Å³": 8.6, "moment_μB": 0.0, "atoms_near": "N 1.75 -0.34 -0.57; N -0.79 1.80 0.30; N -0.36 -1.55 1.20; N -1.46 -0.48 -1.37; Ta -0.76 1.57 -1.94; Ta 1.68 -2.09 0.73; N 1.76 -0.48 2.22; Ta -2.46 0.87 1.40; Ta -1.97 -2.29 0.29; Ta -0.33 -1.34 -2.77; N 0.28 -2.88 -1.35; Ta -0.15 -0.85 3.19; Ta 2.00 0.42 -2.69; N -3.55 -0.44 0.37"}, "moving_most_across_the_top": "the guest", "at_the_end": {"neighbours": {"N": {"count": 5, "shortest_Å": 1.87, "mean_Å": 2.06}, "Ta": {"count": 7, "shortest_Å": 2.61, "mean_Å": 2.94}}, "charge_e": 1.65, "volume_Å³": 8.0, "moment_μB": 0.0}, "jump_Å": 2.24, "neighbours_left_behind": 7, "other_atoms_that_moved_over_1_Å": [], "band": [[0.0, 0.0], [0.2, 0.09], [0.4, 0.51], [1.1, 1.55], [1.5, 1.74], [1.9, 2.01], [2.1, 1.96], [2.3, 1.81], [2.2, 1.78]], "other_bands'_tops_eV": ["2.48", "2.48 (unfinished)", "2.50 (unfinished)", "2.81 (unfinished)", "3.20 (unfinished)"], "moved_with_spin": false, "rise_in_the_cell's_pressure_from_start_to_top_GPa": 1.0}}, {"cell": 2, "solution_energy_eV": {"r²SCAN": -0.55, "PBEsol": -1.03, "RPBE": -0.21}, "barrier_eV": {"r²SCAN": 1.32, "PBEsol": 1.26, "RPBE": 1.17}, "top_over_the_element_eV": {"r²SCAN": 0.78, "PBEsol": 0.22, "RPBE": 0.96}, "end_over_start_eV": {"r²SCAN": 0.84, "PBEsol": 1.09, "RPBE": 0.74}, "log10_of_the_hop's_rate_per_s": {"100 °C": {"r²SCAN": -5.0, "PBEsol": -4.1, "RPBE": -2.9, "spread": 2.1}, "400 °C": {"r²SCAN": 3.2, "PBEsol": 3.7, "RPBE": 4.4, "spread": 1.2}}, "host_settled_in_another_run_by_eV": {"r²SCAN": 0.66}, "in_r²SCAN": {"start's_distance_from_the_void_Å": 3.7, "at_the_start": {"neighbours": {"N": {"count": 6, "shortest_Å": 1.95, "mean_Å": 2.13}, "Ta": {"count": 8, "shortest_Å": 2.69, "mean_Å": 3.08}}, "charge_e": 1.8, "volume_Å³": 7.9, "moment_μB": 0.0}, "host_atoms_displaced_over_1_Å_at_the_start": {"N": 2, "Ta": 3}, "rise_in_the_cell's_pressure_on_insertion_GPa": 0.33, "estimated_change_at_a_relaxed_volume_eV": {"solution_energy": 0.0, "barrier": 0.0}, "at_the_top": {"neighbours": {"N": {"count": 5, "shortest_Å": 1.93, "mean_Å": 2.19}, "Ta": {"count": 9, "shortest_Å": 2.58, "mean_Å": 3.16}}, "charge_e": 1.63, "volume_Å³": 8.8, "moment_μB": 0.0, "atoms_near": "N 0.55 -1.25 -1.37; N 1.39 -0.47 1.43; N -1.51 1.14 0.96; N 0.88 1.91 -0.33; Ta 2.52 0.52 -0.13; Ta -2.47 -0.84 0.63; N -0.99 1.36 -2.13; N -1.36 -1.12 2.33; Ta -1.07 2.67 -0.60; Ta -1.26 -2.03 -1.76; Ta -0.67 0.83 2.94; N -1.93 -2.71 0.04; N 0.52 -3.20 1.11; N 2.51 0.86 -2.22; Ta 0.87 2.16 -2.58; Ta 1.43 -0.64 -3.12; Ta 0.50 -2.02 2.84"}, "moving_most_across_the_top": "the guest", "at_the_end": {"neighbours": {"N": {"count": 4, "shortest_Å": 1.95, "mean_Å": 2.07}, "Ta": {"count": 10, "shortest_Å": 2.69, "mean_Å": 3.15}}, "charge_e": 1.53, "volume_Å³": 9.3, "moment_μB": 0.0}, "jump_Å": 2.34, "neighbours_left_behind": 9, "other_atoms_that_moved_over_1_Å": [], "band": [[0.0, 0.0], [0.3, 0.14], [0.7, 1.07], [1.1, 0.94], [1.1, 0.56], [1.3], [1.8, 1.05], [2.1, 0.71], [2.2, 0.81], [2.3, 0.76]], "band's_warnings": ["neb_end_point"], "other_bands'_tops_eV": ["1.57", "1.65", "1.75", "1.81 (unfinished)"], "moved_with_spin": false, "rise_in_the_cell's_pressure_from_start_to_top_GPa": -0.15}}, {"cell": 3, "doubts": ["Some of these results are doubtful; see the notes after them."], "solution_energy_eV": {"r²SCAN": -1.68, "PBEsol": -2.13, "RPBE": -1.39}, "barrier_eV": {"r²SCAN": 2.29, "PBEsol": 2.24, "RPBE": 2.13}, "top_over_the_element_eV": {"r²SCAN": 0.61, "PBEsol": 0.11, "RPBE": 0.74}, "end_over_start_eV": {"r²SCAN": 2.26, "PBEsol": 2.12, "RPBE": 1.98}, "log10_of_the_hop's_rate_per_s": {"100 °C": {"r²SCAN": -18.0, "PBEsol": -17.3, "RPBE": -15.9, "spread": 2.1}, "400 °C": {"r²SCAN": -4.0, "PBEsol": -3.6, "RPBE": -2.8, "spread": 1.2}}, "in_r²SCAN": {"start's_distance_from_the_void_Å": 0.3, "at_the_start": {"neighbours": {"N": {"count": 6, "shortest_Å": 2.0, "mean_Å": 2.19}, "Ta": {"count": 8, "shortest_Å": 2.84, "mean_Å": 3.17}}, "charge_e": 1.81, "volume_Å³": 8.7, "moment_μB": 0.0}, "host_atoms_displaced_over_1_Å_at_the_start": {}, "rise_in_the_cell's_pressure_on_insertion_GPa": 0.18, "estimated_change_at_a_relaxed_volume_eV": {"solution_energy": 0.0, "barrier": -0.01}, "at_the_top": {"neighbours": {"N": {"count": 4, "shortest_Å": 2.01, "mean_Å": 2.26}, "Ta": {"count": 8, "shortest_Å": 2.8, "mean_Å": 3.18}}, "charge_e": 1.56, "volume_Å³": 10.9, "moment_μB": 0.0}, "moving_most_across_the_top": "the guest", "at_the_end": {"neighbours": {"N": {"count": 4, "shortest_Å": 2.02, "mean_Å": 2.1}, "Ta": {"count": 8, "shortest_Å": 2.66, "mean_Å": 3.13}}, "charge_e": 1.64, "volume_Å³": 9.9, "moment_μB": 0.0}, "jump_Å": 2.48, "neighbours_left_behind": 8, "other_atoms_that_moved_over_1_Å": ["Ta 1.8"], "band": [[0.0, 0.0], [0.1, 0.14], [0.3, 0.31], [0.6, 0.85], [0.7, 1.63], [0.8, 1.37], [0.8, 1.59], [1.3, 1.89], [1.9, 2.26], [2.4, 2.13], [2.5, 2.11]], "other_bands'_tops_eV": ["2.64 (unfinished)", "2.97 (unfinished)", "3.13 (unfinished)", "3.98 (unfinished)"], "proposed_paths_that_gave_no_band": 1, "moved_with_spin": false, "rise_in_the_cell's_pressure_from_start_to_top_GPa": 0.67}, "notes_on_the_results": {"doubts": ["The end lies under 0.05 eV below the top, on the band or in the single points, so the guest may fall straight back."]}}, {"cell": 3, "solution_energy_eV": {"r²SCAN": -1.75, "PBEsol": -2.01, "RPBE": -1.43}, "barrier_eV": {"r²SCAN": 1.87, "PBEsol": 1.79, "RPBE": 1.79}, "top_over_the_element_eV": {"r²SCAN": 0.12, "PBEsol": -0.22, "RPBE": 0.36}, "end_over_start_eV": {"r²SCAN": 1.55, "RPBE": 1.41}, "log10_of_the_hop's_rate_per_s": {"100 °C": {"r²SCAN": -12.3, "PBEsol": -11.3, "RPBE": -11.3, "spread": 1.0}, "400 °C": {"r²SCAN": -0.8, "PBEsol": -0.3, "RPBE": -0.3, "spread": 0.5}}, "in_r²SCAN": {"start's_distance_from_the_void_Å": 1.0, "at_the_start": {"neighbours": {"N": {"count": 6, "shortest_Å": 1.96, "mean_Å": 2.14}, "Ta": {"count": 8, "shortest_Å": 2.77, "mean_Å": 3.12}}, "charge_e": 1.82, "volume_Å³": 8.1, "moment_μB": 0.0}, "host_atoms_displaced_over_1_Å_at_the_start": {"N": 1}, "rise_in_the_cell's_pressure_on_insertion_GPa": 0.65, "estimated_change_at_a_relaxed_volume_eV": {"solution_energy": -0.01, "barrier": 0.0}, "at_the_top": {"neighbours": {"N": {"count": 4, "shortest_Å": 1.86, "mean_Å": 2.13}, "Ta": {"count": 9, "shortest_Å": 2.54, "mean_Å": 3.35}}, "charge_e": 1.77, "volume_Å³": 9.9, "moment_μB": 0.0, "atoms_near": "N -0.09 -0.96 -1.59; N 1.30 1.33 -0.47; N -1.60 1.56 -0.44; N -2.06 -1.30 0.40; Ta -1.86 0.79 1.54; Ta -0.14 2.92 0.13; N 0.74 -2.02 2.07; Ta -1.10 -2.77 -1.15; N 2.37 0.63 2.11; N -0.66 0.49 3.14; Ta -1.02 -0.43 -3.27; Ta 1.88 1.70 -2.38; N 2.30 -0.21 -2.63; Ta 0.88 1.78 2.93; N 0.89 -3.30 -0.97"}, "moving_most_across_the_top": "the guest", "at_the_end": {"neighbours": {"N": {"count": 4, "shortest_Å": 1.87, "mean_Å": 2.02}, "Ta": {"count": 6, "shortest_Å": 2.58, "mean_Å": 3.07}}, "charge_e": 1.75, "volume_Å³": 9.8, "moment_μB": 0.0}, "jump_Å": 2.58, "neighbours_left_behind": 9, "other_atoms_that_moved_over_1_Å": ["Ta 1.7", "N 1.3"], "band": [[0.0, 0.0], [0.2, 0.4], [0.3, 0.47], [0.5, 0.71], [0.7, 1.4], [0.9, 1.59], [1.4, 1.44], [1.6, 1.41], [2.1, 1.86], [2.5, 1.65], [2.6, 1.6]], "other_bands'_tops_eV": ["2.44", "2.58 (unfinished)", "2.61 (unfinished)", "2.61 (unfinished)", "2.67 (unfinished)", "2.76 (unfinished)"], "moved_with_spin": false, "rise_in_the_cell's_pressure_from_start_to_top_GPa": -0.07}}], "run_times": ["a search for paths on the learned potential PET-MAD-S 1.6 (118 atoms): 5,658 s on 16 vCPUs (AMD EPYC).", "r²SCAN relaxations and elastic bands in our DFT code, for a guest in a void, 18 runs (118 atoms): 42 to 196 s each on one H200.", "searches for saddles and their ends with a learned potential, and not DFT, 9 runs (118 atoms): 29 to 159 s each on one shared H100.", "searches for lower electronic states, and single points in r²SCAN, PBEsol and RPBE, in our DFT code, 9 runs (117 to 118 atoms): 40 to 152 s each on one H200.", "a search for paths on the learned potential PET-MAD-S 1.6, 3 runs (118 atoms): 1,516 to 2,736 s each on 4 vCPUs (AMD EPYC).", "r²SCAN relaxation of an element's crystal in our DFT code (2 atoms): 12 s on 8 vCPUs (AMD EPYC).", "PBEsol relaxation of an element's crystal in our DFT code (2 atoms): 8 s on 8 vCPUs (AMD EPYC).", "RPBE relaxation of an element's crystal in our DFT code (2 atoms): 8 s on 8 vCPUs (AMD EPYC).", "searches for lower electronic states, and single points in r²SCAN, PBEsol and RPBE, in our DFT code, 2 runs (117 atoms): 46 to 49 s each on one H100."]}